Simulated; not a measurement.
{"formula": "Mn2N", "space_group": "Cmcm", "property": "a calculation that gave no result", "of": {"calculation": "magnetocrystalline anisotropy", "settings": {"functional": "r2SCAN", "self-consistent": false}}, "method": {"name": "magnetocrystalline anisotropy, for the crystal as relaxed in r²SCAN", "program": "dft"}, "notes": ["The remaining notes are on the crystal's structure and ground state.", "r²SCAN can give a metal moments that are too large, or that the real one lacks, and can choose the wrong order.", "r²SCAN's large moments on Mn made several metals' volumes over 5% too large in our tests."], "caution": "The crystal's structure or ground state is in some doubt; see the notes after the results.", "structure": {"cell": {"a": 2.958, "b": 4.76, "c": 9.372}, "sites": [["Mn", "8f", 0, 0.1888, 0.1139], ["N", "4c", 0, 0.5026, 0.25]], "relaxed_in": "r²SCAN", "starting_structure": "a calculated one from the Alexandria database"}, "ground_state": {"method": "r²SCAN", "program": "dft", "energy_above_hull_meV_per_atom": 130, "magnetic_order": "antiferromagnetic"}, "notes_on_the_results": {"notes": ["The anisotropy is not settled, since the spins' response to spin–orbit coupling comes out unstable. An unstable response may be the method's fault, or the calculated collinear order may be no minimum.", "The remaining notes are on the crystal's structure and ground state.", "The crystal's relaxation began in space group P6_3/mmc with 6 atoms in the primitive cell, and didn't keep that symmetry.", "Another structure of this formula, one built by analogy in space group P4_2/mnm, lies 126 meV per atom below the crystal.", "Another structure of this formula, one from the Materials Project in space group Pbcn, lies 93 meV per atom below the crystal."]}, "run_times": {"this_calculation": ["r²SCAN single point with force-theorem magnetic anisotropy, stopped by an error, 3 runs (12 atoms, 320 k-points, spin-polarised): 38 to 58 s each on 16 vCPUs, summing to 2.5 min."]}}